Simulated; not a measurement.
{"formula": "CuZn3Ga", "space_group": "Cmcm", "property": "orbital make-up of the electronic states", "method": {"name": "r²SCAN, with Löwdin's projections of the states", "program": "our DFT code", "known_error": "In our tests on 61 crystals, our DFT code and VASP agreed within 0.05 eV on a centre and 1 point on a share nine times in ten, but another choice of orbitals often changes a share by 10 to 60% of itself, and typically moves a centre by 0.1 eV, or by 0.3 for an early metal's d and 0.7 for a metal's p."}, "notes": ["Our DFT code projects the states on free atoms' orbitals, made orthogonal by Löwdin's method, and our own script averages over energy, so counts and shares are approximate.", "A shell's centre is the mean energy of the middle 80% of its filled states, over all its element's atoms, and its marks are the means around their 10% and 90% points. Its count includes its share of the bonds, so a formally empty shell has one too.", "In our tests against measurement (in arXiv:1505.05245 and arXiv:2007.11150), r²SCAN put the d states of Zn and Cd 1.6 to 3.2 eV too high.", "Energies are from the Fermi level, and states are counted down to −12 eV, or −17 for Zn 3d, Ga 4s and Ga 4p. A shell may have gaps between its marks, so its centre is a mean and needn't be a level. Weight in a distant band can pull a mark far out, and the centre too.", "Densities of states are of both spins, and are converged to about 5%, except beside narrow peaks and in dips. Those at the Fermi level are averaged over about 0.1 eV, so beside a steep edge they take in its tail."], "caution": "Some of these results are doubtful; see the notes after them.", "values": {"filled_shells": {"Cu 3d": {"electrons_per_atom": 9.8, "centre_eV": -3.63, "lower_mark_eV": -4.6, "upper_mark_eV": -2.8}, "Zn 3d": {"electrons_per_atom": 10.0, "centre_eV": -7.99, "lower_mark_eV": -8.5, "upper_mark_eV": -7.5}, "Ga 4s": {"electrons_per_atom": 1.6, "centre_eV": -6.88, "lower_mark_eV": -10.1, "upper_mark_eV": -2.1}, "Ga 4p": {"electrons_per_atom": 3.3, "centre_eV": -3.94, "lower_mark_eV": -8.3, "upper_mark_eV": -0.9}}, "states_at_the_fermi_level_per_eV_per_atom": 0.2, "mean_states_per_eV_per_atom_in_ranges_from_the_fermi_level": {"−1.5 to 0 eV": 0.25, "−0.3 to 0 eV": 0.2, "0 to 0.3 eV": 0.2, "0 to 1.5 eV": 0.25}, "shares_at_the_fermi_level_percent": {"Ga 4p": 27, "Ga 4s": 7, "Cu 3d": 5, "Zn 3d": 2, "the rest": 59}, "states_at_the_fermi_level_per_eV_per_atom_of_its_element": {"Cu 3d": 0.054, "Zn 3d": 0.008, "Ga 4s": 0.067, "Ga 4p": 0.27}}, "structure": {"cell": {"a": 4.237, "b": 11.612, "c": 5.822}, "sites": [["Cu", "4c", 0, 0.0019, 0.25], ["Zn", "4c", 0, 0.3839, 0.25], ["Zn", "8f", 0, 0.1804, 0.508], ["Ga", "4c", 0, 0.6131, 0.25]], "relaxed_in": "r²SCAN", "starting_structure": "a calculated one from the Alexandria database"}, "ground_state": {"method": "r²SCAN", "program": "our DFT code", "energy_above_hull_meV_per_atom": 50, "magnetic_order": "none"}, "notes_on_the_results": {"notes": ["Within 1.5 eV of the Fermi level the density of states, per eV and atom and averaged over about 0.1 eV, is highest (0.36) at +1.40 eV. Within 1.5 eV of the Fermi level it is lowest (0.20) at +0.75 eV.", "The rest of the states lies in shells that aren't named, such as most elements' outer s, or in no orbital, as between the atoms. At the Fermi level it is so large that the named shells are a poor description. Most metals' empty p shells aren't projected on, so their neighbours' counts and shares take in part of that weight."]}, "run_times": {"this_property": ["Our DFT code, r²SCAN single point with density of states (10 atoms, 486 k-points, 3,179-point k-mesh for the density of states): 54 s on 16 vCPUs (Intel Xeon)."]}}